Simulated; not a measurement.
{"formula": "Y3BiS6", "space_group": "P2_1/m", "property": "refractive index and optical absorption", "method": {"name": "r²SCAN by independent particles, moved to HSE06's gap, without excitons, local fields, phonons or spin–orbit coupling", "program": "dft", "known_error": "In our tests on 54 crystals with direct gaps over 1.2 eV, it missed the refractive index measured below the gap by 3% on average, while Abbe numbers were about a quarter too high, and absorption near the edge was often only half the measured."}, "notes": ["If p, d or f levels of Bi form a band edge, spin–orbit coupling mixes them, which can brighten a weak or forbidden transition, though not one that parity forbids, and can shrink the spread between polarisations.", "The onsets share the error of HSE06's gap. In our tests on 56 compounds of Tl, Pb or Bi, HSE06 without spin–orbit coupling missed the measured gap by 0.5 eV on average, and was usually too wide.", "Coordinates of k are in the reciprocal axes of the conventional cell.", "The remaining notes are on the crystal's structure and ground state.", "Without spin–orbit coupling, the gap in r²SCAN of a compound of Pb, Bi or Po can be far wider than the real one, as it is in PbTe and Bi₂Te₃.", "With spin–orbit coupling a gap in r²SCAN is usually too narrow, so it needn't be nearer the real one than the gap without."], "caution": "Some of these results are doubtful; see the notes after them.", "values": {"refractive_index_at_long_wavelengths": 2.71, "electronic_permittivity": 7.33, "refractive_index_at_589_nm": 2.95, "refractive_index_at_589_nm_by_polarisation": {"at 38° from a": 2.89, "along b": 2.97, "at 19° from c": 2.98}, "birefringence_at_long_wavelengths": 0.067, "birefringence_at_589_nm": 0.096, "abbe_number": null, "onset_of_direct_absorption_at_1_per_μm_eV": 2.87, "onset_above_band_gap_eV": 0.22, "onset_of_direct_absorption_at_10_per_μm_eV": 3.42, "direct_absorption_at_589_nm_per_μm": 0, "efficiency_of_an_ideal_solar_cell_0.5_μm_thick_by_direct_absorption_percent": 6.1}, "structure": {"cell": {"a": 11.159, "b": 4.013, "c": 11.349, "beta": 108.99}, "sites": [["Y", "2e", 0.0684, 0.25, 0.1665], ["Y", "2e", 0.3387, 0.25, 0.9179], ["Y", "2e", 0.8288, 0.25, 0.5026], ["Bi", "2e", 0.472, 0.25, 0.3146], ["S", "2e", 0.0188, 0.25, 0.3855], ["S", "2e", 0.1027, 0.25, 0.9366], ["S", "2e", 0.3868, 0.25, 0.5341], ["S", "2e", 0.581, 0.25, 0.9098], ["S", "2e", 0.6949, 0.25, 0.2535], ["S", "2e", 0.7668, 0.25, 0.7218]], "relaxed_in": "r²SCAN", "starting_structure": "a calculated one from the Alexandria database"}, "ground_state": {"method": "r²SCAN", "program": "dft", "energy_above_hull_meV_per_atom": 24, "magnetic_order": "none"}, "notes_on_the_results": {"notes": ["Every transition is moved up by 0.46 eV, which makes the least direct gap 2.65 eV, as in HSE06. That is also its band gap.", "The transition across r²SCAN's least direct gap, at a point near k = (0.27, 0, −0.05), is weak: its Kane energy 2|p|²/m is 0.11 eV, as a mean over polarisations. The first transition at that point whose mean Kane energy is 1 eV or more lies 0.79 eV higher.", "Some polarisation reaches 1 per μm at 2.81 eV, and at 3.06 eV all of them do, a spread of 0.25 eV. The first polarisation lies at 35° from a and the last at 22° from a, 56° apart.", "Up to 10 eV, the mean ε₂, smoothed, has a peak of 16 at 4.3 eV.", "The mean index rises by 0.2272 from 656 to 486 nm, for an Abbe number of 8.6, which doesn't count, since the crystal absorbs at or near those wavelengths.", "Sunlight (AM1.5G) offers 4.5 mA/cm² above the band gap of 2.65 eV, of which a film 500 nm thick on a mirror, with no reflection at its front, absorbs 2.9. With only the radiative loss of a perfect absorber with that gap, a film's efficiency would be 6.1%.", "Spin–orbit coupling, which is left out, narrows the least direct gap by 0.57 eV, and may move the onsets by as much. The absorption at 589 nm could then be much stronger. A solar cell's efficiency could be far from this one."]}, "run_times": {"this_property": ["HSE06 single point with band energies (20 atoms, 20 k-points, bands at 6 k-points): 31 s on 32 vCPUs (AMD EPYC).", "r²SCAN single point with independent-particle optics, 2 runs (20 atoms, 40 k-points): 34 s (1 k-point for the optics, 65 empty bands) and 21 min (119 empty bands) on 4 vCPUs (AMD EPYC).", "Together these used 1.7 vCPU-hours."]}}